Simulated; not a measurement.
{"formula": "Sr6Bi3O2", "space_group": "I4/mmm", "property": "vacancy", "of": {"defect": "O vacancy", "charge": 0}, "method": {"name": "r²SCAN+rVV10 supercell, relaxed in a fixed cell", "program": "dft", "known_error": "In 25 pure metals the vacancy's energy was 0.3 eV from the measured one on average and up to 1.1 eV off, and O's in twelve oxides 0.8 eV and up to 1.9; no alloy or metallic compound was checked, and of magnetic compounds only two oxides, whose O vacancies were 0.3 and 0.9 eV too high."}, "notes": ["It is in a supercell of 55 atoms that repeats every 11.2 Å.", "Its cell was run without spin, so no moment was looked for.", "In the compound the chemical potential of O is at most its element's, and wherever it is lower, the vacancy costs less by as much.", "The values leave out spin–orbit coupling."], "structure": {"cell": {"a": 5.002, "c": 26.972}, "sites": [["Sr", "4e", 0, 0, 0.3065], ["Sr", "8g", 0, 0.5, 0.0858], ["Bi", "2a", 0, 0, 0], ["Bi", "4e", 0, 0, 0.1779], ["O", "4e", 0, 0, 0.3964]], "relaxed_in": "r²SCAN+rVV10", "starting_structure": "a calculated one from the Alexandria database"}, "values": {"formation_energy_with_its_atom_put_in_its_element_eV": 4.18, "the_same_with_no_atom_moved_eV": 5.57, "element_as": "O₂ molecules", "change_of_net_moment_muB": null}, "ground_state": {"method": "r²SCAN+rVV10", "program": "dft", "energy_above_hull_meV_per_atom": 71, "magnetic_order": "none"}, "notes_on_the_results": {"notes": ["Relaxing moves the nearest atoms: 5 Sr by 0.28 Å outwards on average.", "A learned potential (PET-OMat) gave DFT its first guess, and found no other low minimum by pushing the atoms around this vacancy. From the undistorted crystal, DFT reached the same energy.", "The remaining notes are on the crystal's structure and ground state.", "Spin–orbit coupling takes the ground state's density of states at the Fermi level from 0.47 to 0.33 per eV per atom."]}, "run_times": {"this_property": ["The learned potential PET-OMat, relaxations of a supercell with a vacancy (54 atoms, 1 defect position): 34 s on 16 vCPUs (AMD EPYC).", "r²SCAN+rVV10 relaxation in a fixed cell, 3 runs (12 k-points): from 59 s (54 atoms, 4 steps) to 97 s (55 atoms, 4 steps) on 16 vCPUs (Intel Xeon), summing to 4.1 min.", "r²SCAN+rVV10 single point, 2 runs (11 atoms): 20 s (60 k-points) and 4.3 min (480 k-points) on 4 vCPUs (Intel Xeon 6975P-C).", "r²SCAN+rVV10 single point, 2 runs (54 atoms): 63 s (12 k-points) and 7.3 min (96 k-points) on 16 vCPUs (Intel Xeon).", "Together these used 3.8 vCPU-hours.", "Its runs, timed or not, include those on the perfect crystal, but not any shared ones behind its element's energy."]}}